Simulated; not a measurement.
{"formula": "NiTiO3", "space_group": "R-3", "property": "a calculation that gave no result", "of": {"calculation": "a search for hops in a learned potential", "settings": {"ion": "O", "by": "interstitial"}}, "method": {"name": "a search for hops in a learned potential, for the crystal as relaxed in r²SCAN+U (U = 2.4 eV on Ni and 1.4 eV on Ti)", "program": "UPET 0.3.1, and the DFT code"}, "notes": ["The remaining notes are on the crystal's structure and ground state.", "In our tests on oxides of divalent Mn or Ni, the gap in r²SCAN with a U was mostly too narrow, by up to 1.8 eV.", "r²SCAN+U can choose the wrong magnetic order, or give one to a crystal that really has none."], "structure": {"cell": {"a": 5.042, "c": 13.798}, "sites": [["Ni", "6c", 0, 0, 0.1496], ["Ti", "6c", 0, 0, 0.356], ["O", "18f", 0.0157, 0.7015, 0.2533]], "relaxed_in": "r²SCAN+U (U = 2.4 eV on Ni and 1.4 eV on Ti)", "starting_structure": "a measured one from the Crystallography Open Database"}, "ground_state": {"method": "r²SCAN+U", "program": "dft", "energy_above_hull_meV_per_atom": 0, "magnetic_order": "antiferromagnetic"}, "notes_on_the_results": {"notes": ["No barrier is given for interstitial O, since the search in the learned potential failed to reach the saddle of a hop that may decide the barrier. So DFT had no sound path to calculate. The search ran in the learned potential PET-OMat, in a supercell of 80 atoms that repeats every 10.1 Å, with the crystal's lattice held. The interstitial and its saddles were then relaxed again in a cell of 320 atoms (14.8 Å), whose energies are given. The potential has no notion of charge. The interstitial can rest in several forms. Form A is at (0.05, 0.48, 0.12), with 1 Ti at 1.95 Å, 1 Ni at 1.98 Å and 1 O at 1.46 Å. Form B, which is 0.01 eV higher, is at (0.64, 0.10, 0.28), with 1 Ni at 1.96 Å, 2 Ti at 2.04 to 2.29 Å and 1 O at 1.44 Å. Energies are counted from the interstitial's lowest form. The interstitial's lowest hops are one from form A to form B, in which 2 atoms move together, by 0.85 and 0.81 Å, with its saddle at 0.02 eV; one from form A to form B, in which 2 atoms move together, by 2.15 and 0.81 Å, at 0.57 eV (1.09 in the smaller cell); one from form A to form B, in which 2 atoms move together, by 3.42 and 0.81 Å, at 0.77 eV (0.94 in the smaller cell); one from form A to form B, in which 2 atoms move together, by 2.48 and 0.85 Å, at 1.11 eV; one from form A to form B, in which 2 atoms move, but not in step, by 2.28 and 0.85 Å, at 1.13 eV. Of 38 candidate hops, 9 were followed to a saddle, and 1 of those proved to be several hops in a row. As the potential relaxes them, without DFT, the hops that it followed to a saddle cross the crystal in all three directions at 1.11 eV, which is at best an upper limit. That figure doesn't count as a value. Halfway along, and roughly relaxed by the potential in the smaller cell, 2 hops whose saddles weren't reached lie at 0.11 eV and 0.21 eV. The search broke down there, so that is no result. Their bands had their highest images at 1.81 eV and 18.88 eV when given up, which is no result either. Every barrier, place, length and energy here, but the perfect crystal's, comes from structures that the learned potential relaxed and DFT didn't. Fixed settings of the search for hops, unless a run says otherwise: BFGS relaxes the defect's forms to 0.015 eV/Å or for 150 steps, whichever comes first. Each hop is first relaxed halfway along, in up to 5 of the roomiest ways past the atoms in between. Only hops that may bear on a barrier, and a few more, get a band, by one of those ways. Another way gets one only if its middle lies below that band's top, so a lower way can be missed. A band starts with 5 to 9 images between its ends, and has springs of 1 eV/Å² and the improved tangent. FIRE moves it to 0.3 eV/Å or for 25 steps, and then, with its top image climbing and looser limits for the others, to 0.04 eV/Å or for 80 steps. A band that passes a resting place is split there. A top image that hasn't settled is then moved on its own, by BFGS. A hop is given up if its ends relax to other places, if over 0.12 eV/Å is left on its top image, or if an atom jumps over 2.2 Å between images. In a larger cell BFGS relaxes each form and saddle to 0.01 eV/Å or for 110 steps, with a saddle kept from moving along its band. Any band still running 120 minutes into the search is stopped, and so is any relaxation at 180 minutes. Within one search, any second potential only recalculates the energies, with no atom moved, and its figures aren't given here."]}, "run_times": {"this_calculation": ["The learned potential PET-OMat, relaxations and nudged elastic bands for an interstitial's hops, then single points of the smaller cell in MACE-MPA-0 (81 atoms, at least 9 paths, minima and saddles relaxed again with 321 atoms): 65 min on 16 vCPUs (AMD EPYC)."]}}